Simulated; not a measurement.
{"formula": "CdBeSe2", "space_group": "Pna2_1", "property": "lattice thermal conductivity", "of": {"temperature_K": 600}, "method": {"name": "the phonons' Boltzmann equation with three-phonon, four-phonon and isotope scattering, and wave-like tunnelling between branches, on forces from r²SCAN", "program": "The DFT code, phono3py 4.13 and FourPhonon 1.3, with our own scripts for the force constants", "known_error": "In our test of r²SCAN near 300 K on 44 crystals that are bonded in three dimensions, it lay typically 13% above single crystals' measured values and 50% above polycrystals', and one in ten was off by a factor of 2."}, "notes": ["Cd and Be are ordered here on sites with like surroundings, over which a real sample may mix them at random. The conductivity is the ordered model's. Scattering by disorder is left out, so the disordered alloy's may be several times lower, above all where it mixes unlike masses.", "The conductivity is a mean over directions, for the perfect lattice as it is at 0 K, whether or not that survives to this temperature.", "The force constants were fitted to the forces in 86 randomly displaced supercells, with Born charges found by perturbation theory with r²SCAN.", "The strongest bonds set the cubic forces' share, which says little of a loosely held atom.", "The carriers' medians are weighted by the heat that each mode carries, and that of the free path needn't be the product of the other two. These medians follow whichever modes still carry the heat, so more scattering can raise them.", "Branches are counted from the lowest at each wavevector.", "The phonons' mesh has 441 wavevectors, and a listed mode's share of the heat is that of all its equivalent wavevectors together. The modes nearest Γ also stand for the longer waves that the mesh misses, so their shares, and those of the lowest frequencies, depend on the mesh. The four-phonon rates are sampled at random, so the lifetime and share of a mode that is scattered mostly that way can be far off.", "Tunnelling between branches is in the conductivity, and is left out of the shares of the heat and of the medians.", "An element's sites are numbered in the order in which the structure lists them.", "Wavevectors q are in the reciprocal axes of the conventional cell.", "The remaining notes are on the crystal's structure and ground state.", "The gap in r²SCAN is typically 20 to 30% too narrow, by our tests."], "values": {"conductivity_W_per_m_K": 3.0, "conductivity_by_axis_W_per_m_K": {"a": 2.7, "b": 3.2, "c": 3.0}, "isotopically_pure_conductivity_W_per_m_K": 3.0, "conductivity_in_100_nm_grains_W_per_m_K": 1.6, "conductivity_by_axis_within_one_100_nm_grain_W_per_m_K": {"a": 1.4, "b": 1.8, "c": 1.6}, "frequency_below_which_heat_is_carried_in_100_nm_grains_cm-1": {"50%": 39, "90%": 146}, "percent_of_heat_by_the_lowest_three_branches_in_100_nm_grains": 68, "lattice_thermal_diffusivity_mm2_per_s": 1.6, "isochoric_heat_capacity_MJ_per_m3_K": 1.81, "heat_carriers": {"median_free_path_nm": 110, "median_speed_km_per_s": 2.1, "median_lifetime_ps": 38, "percent_of_heat_capacity_that_carries_half_the_heat": 0.33}, "frequency_below_which_heat_is_carried_cm-1": {"50%": 30, "90%": 78}, "percent_of_heat_by_frequency_cm-1": {"0 to 20": 18, "20 to 40": 56, "40 to 60": 13, "60 to 80": 4, "80 to 100": 1, "100 to 120": 0, "120 to 140": 2, "140 to 160": 3, "over 160": 3}, "percent_of_heat_by_branch": {"1": 32, "2": 27, "3": 23, "4": 1, "5": 2, "6": 1, "7 to 48": 14}, "modes_that_carry_the_most_heat": [{"branch": 3, "at": "q = (0, 1/7, 0)", "equivalent_wavevectors": 2, "frequency_cm-1": 27, "speed_km_per_s": 4.3, "lifetime_ps": 62, "percent_of_heat": 3.9}, {"branch": 3, "at": "q = (0, 1/7, 1/9)", "equivalent_wavevectors": 4, "frequency_cm-1": 36, "speed_km_per_s": 4.1, "lifetime_ps": 38, "percent_of_heat": 3.7}, {"branch": 3, "at": "q = (1/7, 0, 0)", "equivalent_wavevectors": 2, "frequency_cm-1": 30, "speed_km_per_s": 4.0, "lifetime_ps": 57, "percent_of_heat": 3.7}, {"branch": 3, "at": "q = (0, 0, 1/9)", "equivalent_wavevectors": 2, "frequency_cm-1": 28, "speed_km_per_s": 4.8, "lifetime_ps": 42, "percent_of_heat": 3.0}, {"branch": 3, "at": "q = (1/7, 0, 1/9)", "equivalent_wavevectors": 4, "frequency_cm-1": 37, "speed_km_per_s": 3.8, "lifetime_ps": 32, "percent_of_heat": 2.9}, {"branch": 2, "at": "q = (1/7, 1/7, 1/9)", "equivalent_wavevectors": 8, "frequency_cm-1": 26, "speed_km_per_s": 2.4, "lifetime_ps": 46, "percent_of_heat": 2.9}, {"branch": 1, "at": "q = (1/7, 0, 0)", "equivalent_wavevectors": 2, "frequency_cm-1": 15, "speed_km_per_s": 2.1, "lifetime_ps": 150, "percent_of_heat": 2.8}, {"branch": 1, "at": "q = (0, 1/7, 0)", "equivalent_wavevectors": 2, "frequency_cm-1": 14, "speed_km_per_s": 2.3, "lifetime_ps": 160, "percent_of_heat": 2.7}], "heat_capacity_weighted_anharmonic_linewidth_percent_of_frequency": 2.4, "cubic_forces_at_classical_thermal_displacements_percent_of_harmonic": 28, "four_phonon_percent_of_heat_carrying_phonons_scattering": 16, "tunnelling_percent_of_conductivity": 6}, "structure": {"cell": {"a": 6.785, "b": 8.032, "c": 6.525}, "sites": [["Cd", "4a", 0.0887, 0.1227, 0], ["Be", "4a", 0.0719, 0.6258, 0.0014], ["Se", "4a", 0.0534, 0.5982, 0.6575], ["Se", "4a", 0.109, 0.1518, 0.5961]], "relaxed_in": "r²SCAN", "starting_structure": "a calculated one from the Alexandria database"}, "ground_state": {"method": "r²SCAN", "program": "dft", "energy_above_hull_meV_per_atom": 26, "magnetic_order": "none"}, "notes_on_the_results": {"notes": ["The conductivity would be 20% higher without four-phonon scattering, and 1% lower in the relaxation-time approximation.", "Our own correction for the longest sound waves, which phono3py's mesh samples poorly, gives 19% of the conductivity.", "The grains' walls are taken to scatter every phonon. The conductivity in grains includes 0.17 W/(m K) of tunnelling, which was calculated again with the walls' scattering added to the modes' widths. The values by axis within one grain include tunnelling.", "Tunnelling isn't calculated again for the mean values without four-phonon scattering and with one isotope of each element, but is held at 0.17 W/(m K).", "By the fitted force constants, the lowest optical mode at Γ is 50 cm⁻¹, moving the atoms mostly along a, with 67% of its kinetic energy on Cd and 33% on Se (26% on Se1); and the lowest mode of the waves that double the cell, at q = (1/2, 0, 0), is 41 cm⁻¹, moving the atoms mostly along b, with 56% of its kinetic energy on Cd and 42% on Se (22% on Se2 and 20% on Se1). A mode can be low because its atoms are heavy, so these shares needn't show which atom is held most loosely.", "A separate calculation of its harmonic spectrum, by frozen waves, found no imaginary mode at its own wavevectors."]}, "run_times": {"this_property": ["Drawing of randomly displaced supercells: 2 s on 4 vCPUs (AMD EPYC).", "r²SCAN single point, 90 runs: from 13 s (48 atoms, 2×2×2 k-mesh) to 60 s (80 atoms, 9 k-points) on 16 vCPUs (AMD EPYC), summing to 40 min.", "r²SCAN DFPT permittivity and Born charges with their ground state (16 atoms, 48 k-points, further k-points of its own for the field's response): 68 s on 16 vCPUs (AMD EPYC).", "phono3py and FourPhonon, phonon Boltzmann transport with three-phonon scattering and randomly sampled four-phonon processes, after a fit of force constants to given forces (16 atoms, 441 three-phonon q-points): 3.2 min on 16 vCPUs (AMD EPYC).", "Together these used 12 vCPU-hours."]}}